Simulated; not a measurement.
{"formula": "Li2CePuF8", "space_group": "I-4", "property": "magnetic ground state among collinear orders", "method": {"name": "r²SCAN+U (U = 1 eV on Ce)", "program": "dft", "known_error": "On oxides and halides of Ce and uranium we have tested it on only two measured magnets, which are too few to give its error."}, "notes": ["The moments are spins alone, and a site's is that within a sphere whose radius is about 0.4 of its atom's shortest bond.", "The values with spin–orbit coupling rest on a further run, with no atom moved and the spins started along c. All the others leave it out. A small change in Ce's spin doesn't show that the coupling matters little.", "A partly filled 5f shell has several states in r²SCAN, and a calculation can end in one that is up to 0.1 eV per atom above the lowest, with another gap and another ranking of the magnetic orders.", "The moments on plutonium are the spins alone, without the orbital moment, which opposes the spin and is usually as large or larger. The real moments on plutonium, and their order, may be quite different, or they may vanish. With five 5f electrons plutonium's real moment is about 1 μB at most, and with six it is zero, so a larger spin here doesn't mean a larger real moment.", "The electrons with a U may settle in several states, and this is the lowest that a search found in this cell. The moment on Ce is the spin alone, without the orbital moment, which opposes the spin and is usually larger.", "r²SCAN puts the filled 5f levels of plutonium too high and the empty ones too low, so the real gap may be much wider than r²SCAN's, as it was by 1.5 to 2 eV in our tests of three dioxides.", "With spin–orbit coupling a gap in r²SCAN+U is usually too narrow, so it needn't be nearer the real one than the gap without."], "caution": "Some of these results are doubtful; see the notes after them.", "values": {"magnetic_order": "ferromagnetic", "kind_of_order_is_decided_in_this_method": false, "net_moment_μB_per_formula_unit": 6.0, "magnetisation_T": 0.44, "site_moments_μB": {"Ce": 0.95, "Pu": 4.45}, "with_spin_orbit": {"sizes_of_spin_moments_μB": {"Ce": 0.94, "Pu": 4.29}, "net_spin_moment_μB_per_formula_unit": 5.84}, "without_it_on_the_same_k_points": {"sizes_of_spin_moments_μB": {"Ce": 0.95, "Pu": 4.45}, "net_spin_moment_μB_per_formula_unit": 6.0}, "list_of_orders_from_another_structure_or_filling": [{"order": "spins opposed in all of the Pu–Pu pairs at 5.28 Å, half at 6.83 Å and half of the Ce–Pu pairs at 3.89 Å", "energy_meV_per_magnetic_atom": -118}, {"order": "spins opposed in half of the Pu–Pu pairs at 5.28 Å, half at 6.83 Å and 3/4 of the Ce–Pu pairs at 3.89 Å", "energy_meV_per_magnetic_atom": -118}, {"order": "spins opposed in half of the Pu–Pu pairs at 5.28 Å, half at 6.83 Å and 1/4 of the Ce–Pu pairs at 3.89 Å", "energy_meV_per_magnetic_atom": -117}, {"order": "Ce opposed to Pu (spins opposed in none of the Pu–Pu pairs at 5.28 Å, none at 6.83 Å and all of the Ce–Pu pairs at 3.89 Å)", "energy_meV_per_magnetic_atom": -79}, {"order": "parallel spins", "energy_meV_per_magnetic_atom": 0}]}, "structure": {"cell": {"a": 5.284, "c": 11.448}, "sites": [["Li", "2a", 0, 0, 0], ["Li", "2c", 0, 0.5, 0.25], ["Ce", "2b", 0, 0, 0.5], ["Pu", "2d", 0, 0.5, 0.75], ["F", "8g", 0.1571, 0.2276, 0.3306], ["F", "8g", 0.1545, 0.7288, 0.9187]], "relaxed_in": "r²SCAN+U (U = 1 eV on Ce)", "starting_structure": "a calculated one from the Alexandria database"}, "ground_state": {"method": "r²SCAN+U", "program": "dft", "energy_above_hull_meV_per_atom": 40}, "notes_on_the_results": {"notes": ["By their coarse meshes of k-points, the list's energies can be several meV off.", "The magnetic order is undecided, since the lowest states are too close to rank with confidence. One of them has opposed spins and no net moment, and the values are for another.", "This is the lowest state found from ten collinear starts. The list's distances and energies, per Ce or Pu atom, are from rougher runs with fewer k-points, on the structure to which parallel spins first relaxed. With the two compared states relaxed and with the full k-points, the best other state lies 0.2 meV per Ce or Pu atom higher. The list leaves out further states, from −99 up. In the list, the state at 0 is a metal.", "Parallel spins gain 122 meV per Ce or Pu atom on leaving the crystal's symmetry, under which the electrons share a degenerate level's orbitals equally. That comes from filling some of those orbitals rather than others, together with the distortion, and mostly from the filling if the atoms hardly move.", "Spin–orbit coupling, which the search of orders leaves out, splits an f shell's levels by itself, so the real crystal may gain nothing by distorting.", "A distortion to a lower symmetry strains the crystal by up to 0.4% and shifts atoms by up to 0.03 Å, which is averaged out in the structure that is given. Before that averaging, Pu has 8 F at 2.36 to 2.45 Å.", "The list is from before parallel spins gained 122 meV per Ce or Pu atom, so its differences hold much of that gain, and aren't couplings of the spins."]}}